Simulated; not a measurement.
{"formula": "Al2UO6", "space_group": "C2/m", "property": "relaxed structure and formation energy", "method": {"name": "r²SCAN", "program": "dft", "known_error": "On compounds of Pa to Cm in our tests, with or without rVV10, it missed over 50 measured formation enthalpies by 0.07 to 0.08 eV per atom and 147 volumes by 2.2% on average. Its competing phases and elements may have used any of our builds. Put on one zero, their energies agreed within 0.13 meV per atom in nine of ten, but about one magnetic run in fifty ended in another state."}, "notes": ["A learned potential took the relaxation's first steps, and DFT finished it. No distortion of lower symmetry was looked for, except any that an order of spins or orbitals brings, so the crystal may be unstable against one.", "The values with spin–orbit coupling rest on a further run, with no atom moved. All the others leave it out. With Pa to Cm we haven't tested the coupling's effect on the formation energy against measurement, and it can differ much between functionals and between programs.", "The hull is built from a list of measured and predicted phases of these elements, in the same method. Most of those were relaxed by a learned potential and then loosely by DFT, which in a few left the potential's cell as it was.", "In our tests the cohesive energies of Th to Cm missed by up to 1 eV per atom.", "A label such as O1 counts that element's sites, in the structure's order.", "The formation energy is relative to fcc Al, α-U and O₂ molecules.", "Our list of phases has no other structure of this formula, so none was compared.", "Uranium has no stable isotope, so this crystal is radioactive.", "Where empty 5f levels set the gap, that in r²SCAN can be far narrower than a hybrid functional's, and we haven't tested it against measurement.", "With spin–orbit coupling a gap in r²SCAN is usually too narrow, so it needn't be nearer the real one than the gap without."], "structure": {"cell": {"a": 9.474, "b": 3.616, "c": 6.402, "beta": 118.67}, "sites": [["Al", "4i", 0.1788, 0, 0.5957], ["U", "2a", 0, 0, 0], ["O", "4i", 0.024, 0, 0.7031], ["O", "4i", 0.2788, 0, 0.394], ["O", "4i", 0.3541, 0, 0.9119]], "relaxed_in": "r²SCAN", "before_relaxation": {"source": "a calculated one from the Alexandria database", "space_group": "C2/m", "cell": {"a": 9.583, "b": 3.636, "c": 6.472, "beta": 118.59}, "sites": [["Al", "4i", 0.1785, 0, 0.595], ["U", "2a", 0, 0, 0], ["O", "4i", 0.0246, 0, 0.7041], ["O", "4i", 0.2788, 0, 0.3943], ["O", "4i", 0.3552, 0, 0.91]]}}, "values": {"formation_energy_eV_per_atom": -3.25, "energy_above_hull_meV_per_atom": 28, "cohesive_energy_eV_per_atom": 6.55, "band_gap_eV": 1.93, "gap_is_direct": false, "least_direct_gap_eV": 2.05, "density_g_per_cm3": 6.7, "volume_Å3_per_atom": 10.69, "magnetic_order": "none", "formation_energy_with_spin_orbit_eV_per_atom": -3.276, "band_gap_with_spin_orbit_eV": 1.67, "least_direct_gap_with_spin_orbit_eV": 1.84, "dimensions_of_bonding": 3, "is_polar": false, "nearest_neighbours_Å": {"Al–O": 1.85, "U–O": 2.02}, "neighbours": {"Al": "6 O at 1.85 to 1.96 Å [AlO₆ octahedron, angles 78 to 105°]", "U": "8 O (2 at 2.02, 4 at 2.18 and 2 at 2.64 Å)", "O1": "2 Al at 1.90 and 1.96 Å and 1 U at 2.02 Å", "O2": "3 Al (2 at 1.85 and 1 at 1.93 Å) and 1 U at 2.64 Å", "O3": "1 Al at 1.91 Å and 2 U at 2.18 Å"}, "shortest_distances_of_other_pairs_Å": {"Al–Al": 2.86, "Al–U": 3.35, "U–U": 3.62}, "lowest_mixture_of_other_formulas": [{"formula": "Al2O3", "space_group": "R-3c", "share_of_atoms": 0.556, "formation_energy_eV_per_atom": -3.308, "structure_is_from": "the Materials Project"}, {"formula": "UO3", "space_group": "I4/mmm", "share_of_atoms": 0.444, "formation_energy_eV_per_atom": -3.24, "structure_is_from": "our own calculations"}], "energy_above_that_mixture_meV_per_atom": 28}, "notes_on_the_results": {"notes": ["Through its 6 O, Al shares edges with 3 Al and 3 U, and corners with 2 Al (Al–O–Al 157°) and 1 U. Through its 8 O, U shares edges with 6 Al and 2 U, and corners with 2 Al.", "No moments survive from a start with parallel spins.", "The band gap is indirect, from a point near k = (0, 0.31, 0) to Γ. The least direct gap lies at a point near k = (0, 0.32, 0). Here k is in the reciprocal axes of the conventional cell."]}, "run_times": {"relaxation_and_ground_state": ["The learned potential PET-OMat, first guess at the structure, which DFT may not use (9 atoms): 8 s on 4 vCPUs (AMD EPYC).", "r²SCAN single point, 3 runs (9 atoms): from 10 s (108 k-points, spin-polarised) to 17 s (400 k-points) on 4 vCPUs (Intel Xeon), summing to 37 s.", "r²SCAN relaxation (9 atoms, 108 k-points, 11 steps): 44 s on 4 vCPUs (Intel Xeon).", "r²SCAN single point with band energies, 2 runs (9 atoms, 108 k-points): 9 s (bands at 30 k-points) and 16 s (bands at 165 k-points) on 4 vCPUs (Intel Xeon).", "r²SCAN+SOC single point with band energies (9 atoms, 72 k-points, bands at 13 k-points): 11 s on 4 vCPUs (Intel Xeon).", "r²SCAN+SOC single point with band energies (9 atoms, 72 k-points, with a search for the band edges over many further k-points): 9 s on 16 vCPUs (Intel Xeon).", "Together these used 11 vCPU-minutes."]}}